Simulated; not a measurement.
{"property": "core-level binding energies and their shifts (XPS)", "surface": "Si(100)-(2×1), with one OH and one H on each dimer, and every OH on the same side of the row", "species": "C4F6 (hexafluorobutadiene), after a reaction on the surface. It is split into C4F5 (bonded to the surface's Si) and F (bonded to the surface's Si). Within the adsorbate 1 C–F bond opened. Within the slab 1 Si–Si bond opened.", "structure_from": "r²SCAN+rVV10 in our DFT code relaxed it, after a search with a learned potential. That search was for the whole adsorbate and met this product on the way, so other products may lie lower, and the barrier to it wasn't calculated. In that functional it lies at -2.88 eV from the clean slab and the free adsorbate.", "series": ["Core levels of the products of the adsorption of the fluorocarbons on Si(100)-(2×1), with one OH and one H on each dimer, and every OH on the same side of the row, changing the carbon frame", "Core levels of the products of the adsorption of C4F6 on the hydroxylated (100) faces of Si and Ge, changing the share of Ge", "Core levels of the products of the adsorption of C4F6 on Si(100), changing how the surface is ended"], "slab": "The slab was cut from the bulk crystal, with 7 atomic layers and an H-capped back. The lowest 2 layers and their H are held. The best arrangements from annealing with the learned potential PET-MAD-S were at most 0.01 eV lower in DFT. Here its cell has 56 Si, 24 H, 4 O, 6 F and 4 C in all, on 1.18 nm², which makes 0.85 of the added species per nm². The clean face is metastable, as a rearranged form of a slab of 84 atoms lies about 0.8 eV lower in r²SCAN+rVV10.", "definition": "A binding energy is the energy that takes one electron out of that atom's core shell, with the other electrons relaxed and the nuclei held, as in the main line of an X-ray photoelectron spectrum (XPS). It counts from the clean face's vacuum level, with the substrate's own lines held where they are on the clean face, as spectra are aligned in practice. A measured spectrum counts from the sample's Fermi level, and so lies several eV lower, so it's the distances between the lines here, the substrate's included, that compare with one. A shift is this line less the other, so that a positive one is a higher binding energy. Its initial-state part is the change in the depth of the shell's Kohn–Sham level without a hole, and its final-state part is the rest, which is negative where the hole is better screened. Satellites, multiplets and vibrations are left out.", "method": "Plane-wave PAW DFT in VASP 6.6.1, in r²SCAN, HSE06 and PBEsol, all on that one structure, with a cutoff of 450 eV, real-space projectors, Gaussian smearing of 0.05 eV, a shifted 2×2 mesh, and the Coulomb kernel cut off across the vacuum. The PAW files are Si_GW, H, O, F and C. Each energy is the difference of two self-consistent total energies, with and without the hole (ΔSCF). The hole is spherical and has no spin, and the rest of the core is frozen. The runs have no spin. The electron leaves the slab. Our own classical correction turns the thin slab, with a hole in every cell, into a thick solid with one hole. It treats the hole as a charge in a layered dielectric (after Komsa and Pasquarello, Phys. Rev. Lett. 110, 095505, 2013), whose permittivity is the slab's own answer to a field in r²SCAN. With a hole the bands' fillings are held, with few or no empty bands, so VASP's warnings of too few bands and of their order are expected. The energy is minimised until a step gains under 3 meV, or for at most 16 steps (twice, if those still gain over 30), in PBEsol from the ground state's orbitals, and then in each other functional from the last one's. That aims at the state which grows out of the ground state, though where the hole pulls an empty level down, electrons can drift into it. HSE06 took one point of that mesh, plus r²SCAN's change from there to the whole mesh. Charges are Bader's, from critic2, and count the hole's own. They're only a rough guide to a shift, since a hole makes its atom's basin swell, and the border between two atoms of one element moves easily. So a species' gain of Bader electrons overstates what the hole draws from the slab, most of all where its atom is bonded to the surface. A bond here is a distance within about 0.4 Å of the sum of two covalent radii.", "scale": "The calculation gives only differences, so each functional is made to match one measured line of each element, which no shift depends on: F 1s at 694.31 eV in HF gas (as given by Beach, 1985); C 1s at 290.84 eV in CH4 gas (as given by Wang and Chong, 2025); Si 2p3/2 at 107.1 eV in SiH4 gas (our estimate from the 107.3 eV that Ozaki et al., 2016 give for Si 2p, which we take for the doublet's centre).", "known_errors": "Our lab check was on bare and ended faces of Si, Ge, diamond and SiC, small organic molecules on Si and Ge, and bare III–V faces. r²SCAN missed 31 measured shifts between two lines of one element in one sample by 0.12 eV on average, or 25% of their mean size (HSE06 by 0.12 eV and PBEsol by 0.14 eV), and by 0.6 at most, and had the right sign in 24 of the 25 of 0.2 eV or more. It missed 6 distances between lines of unlike elements by 0.17 eV on average, or 0.06% (HSE06 by 0.16 eV and PBEsol by 0.24 eV), and by 0.3 at most. In a change of those from one species or surface to another it missed by 0.23 eV, or 25% of the changes' mean size. That met our own marks. It had no case like this one, with such a species on this sort of substrate, so these values' errors may be larger. On the molecules by which we chose the PAW files, r²SCAN's shifts differed on average from those of all-electron PySCF, whose whole core relaxes, by 0.03 eV for F (3%; 8 molecules; 0.01 eV in the final-state part alone), 0.05 eV for C (1%; 10 molecules; 0.03 eV in the final-state part alone) and 0.18 eV for Si (7%; 6 molecules; 0.11 eV in the final-state part alone). In tests on a few insulators and semiconductors, a line moved by 0.03 eV on average and 0.16 at most with the holes twice as far apart, at the same coverage (21 holes, in PBEsol); by 0.03 eV on average and 0.10 at most with a thicker slab (9 holes, in PBEsol); by 0.01 eV on average and 0.08 at most with a finer k-mesh (15 holes, in PBEsol); by 0.03 eV on average and 0.13 at most with a cutoff of 600 eV and exact projectors (9 holes, in r²SCAN). No shift of a surface species from a free molecule was checked against measurements, and such a one also has the error of the face's vacuum level. The lines are for this coverage, and include the field of the species in the other cells. In three PBEsol tests outside metals, a quarter of the coverage moved a line by 0.14 to 0.37 eV, or 14 to 27% of the species' change to the vacuum level. A line also depends on its structure: bonds 0.02 Å shorter moved one molecule's Hf 4f by 0.22 eV.", "substrate": {"about": "Its own lines are of a hole on one atom near the clean slab's middle, which is only 6 Å under its outermost atoms, moved by their initial-state shifts to the mean of that element's atoms there.", "binding_energy_eV": {"Si 2p3/2": {"r²SCAN": 103.57, "HSE06": 103.68, "PBEsol": 103.71}}, "standard_deviation_of_those_atoms'_levels_in_r²SCAN_eV": {"Si": 0.15}, "electronic_permittivity_in_the_slab's_middle_in_r²SCAN": 11.1, "change_of_the_vacuum_level_from_the_clean_face's_in_r²SCAN_eV": 0.18}, "lines": [{"line": "F 1s", "atom": "F1", "which_is": "F, bonded to Si of the surface", "atoms_like_it_with_itself": 1, "bond_lengths_ang": {"surface Si": [1.61]}, "height_over_the_clean_face's_outermost_heavy_atom_ang": -0.6, "binding_energy_eV": {"r²SCAN": 690.18, "HSE06": 690.11, "PBEsol": 690.08}, "shifts": [{"from": "free C4F6's F bonded to C (the mean of 4 such atoms, at 694.78 eV in r²SCAN)", "eV": {"r²SCAN": -4.6, "HSE06": -4.72, "PBEsol": -4.68}, "initial-state_part_in_r²SCAN_eV": -2.37, "final-state_part_in_r²SCAN_eV": -2.23}], "in_r²SCAN": {"bader_charge_without_and_with_the_hole_e": [-0.87, -0.07], "species'_gain_of_bader_electrons_with_the_hole": 0.17, "correction_for_the_hole's_images_already_included_eV": 2.55}}, {"line": "C 1s", "atom": "C2", "which_is": "C in C4F5, bonded to 2 C, and to Si of the surface", "atoms_like_it_with_itself": 1, "bond_lengths_ang": {"C": [1.33, 1.45], "surface Si": [1.89]}, "height_over_the_clean_face's_outermost_heavy_atom_ang": 0.4, "binding_energy_eV": {"r²SCAN": 289.39, "HSE06": 289.49, "PBEsol": 289.42}, "shifts": [{"from": "free C4F6's C bonded to 2 C and F", "eV": {"r²SCAN": -4.78, "HSE06": -4.83, "PBEsol": -4.67}, "initial-state_part_in_r²SCAN_eV": -2.61, "final-state_part_in_r²SCAN_eV": -2.17}], "in_r²SCAN": {"bader_charge_without_and_with_the_hole_e": [-0.19, -1.35], "species'_gain_of_bader_electrons_with_the_hole": 0.26, "correction_for_the_hole's_images_already_included_eV": 2.86}}, {"line": "F 1s", "atom": "F3", "which_is": "F in C4F5, bonded to C", "atoms_like_it_with_itself": 1, "bond_lengths_ang": {"C": [1.36]}, "height_over_the_clean_face's_outermost_heavy_atom_ang": 0.8, "binding_energy_eV": {"r²SCAN": 691.75, "HSE06": 691.77, "PBEsol": 691.69}, "shifts": [{"from": "free C4F6's F bonded to C (the mean of 2 such atoms, at 693.71 eV in r²SCAN)", "eV": {"r²SCAN": -1.96, "HSE06": -2.0, "PBEsol": -2.01}, "initial-state_part_in_r²SCAN_eV": -0.3, "final-state_part_in_r²SCAN_eV": -1.66}], "in_r²SCAN": {"bader_charge_without_and_with_the_hole_e": [-0.67, 0.04], "species'_gain_of_bader_electrons_with_the_hole": 0.14, "correction_for_the_hole's_images_already_included_eV": 2.93}}, {"line": "F 1s", "atom": "F4", "which_is": "F in C4F5, bonded to C", "atoms_like_it_with_itself": 4, "bond_lengths_ang": {"C": [1.32]}, "height_over_the_clean_face's_outermost_heavy_atom_ang": 2.2, "binding_energy_eV": {"r²SCAN": 692.97, "HSE06": 692.98, "PBEsol": 692.92}, "shifts": [{"from": "free C4F6's F bonded to C (the mean of 4 such atoms, at 694.78 eV in r²SCAN)", "eV": {"r²SCAN": -1.81, "HSE06": -1.85, "PBEsol": -1.84}, "initial-state_part_in_r²SCAN_eV": -0.51, "final-state_part_in_r²SCAN_eV": -1.3}], "in_r²SCAN": {"bader_charge_without_and_with_the_hole_e": [-0.66, 0.07], "species'_gain_of_bader_electrons_with_the_hole": 0.14, "range_of_the_like_atoms'_initial-state_shifts_from_this_one_eV": [-0.05, 0.04], "correction_for_the_hole's_images_already_included_eV": 3.13}}, {"line": "C 1s", "atom": "C5", "which_is": "C in C4F5, bonded to 2 C and F", "atoms_like_it_with_itself": 1, "bond_lengths_ang": {"C": [1.33, 1.45], "F": [1.36]}, "height_over_the_clean_face's_outermost_heavy_atom_ang": 1.1, "binding_energy_eV": {"r²SCAN": 292.15, "HSE06": 292.31, "PBEsol": 292.06}, "shifts": [{"from": "free C4F6's C bonded to 2 C and F", "eV": {"r²SCAN": -2.02, "HSE06": -2.02, "PBEsol": -2.04}, "initial-state_part_in_r²SCAN_eV": -0.43, "final-state_part_in_r²SCAN_eV": -1.59}], "in_r²SCAN": {"bader_charge_without_and_with_the_hole_e": [0.79, -0.54], "species'_gain_of_bader_electrons_with_the_hole": 0.18, "correction_for_the_hole's_images_already_included_eV": 3.03}}, {"line": "C 1s", "atom": "C6", "which_is": "C in C4F5, bonded to 2 F and C", "atoms_like_it_with_itself": 1, "bond_lengths_ang": {"F": [1.31, 1.32], "C": [1.33]}, "height_over_the_clean_face's_outermost_heavy_atom_ang": 1.9, "doubt": "Its energy was slow to settle, probably as electrons drifted into a level that the hole pulls down. So every functional's value may include some or all of that transfer, and a measured line may be split, or lie higher. ", "binding_energy_eV": {"r²SCAN": 293.82, "HSE06": 293.97, "PBEsol": 293.69}, "shifts": [{"from": "free C4F6's C bonded to 2 F and C", "eV": {"r²SCAN": -2.28, "HSE06": -2.3, "PBEsol": -2.28}, "initial-state_part_in_r²SCAN_eV": -0.7, "final-state_part_in_r²SCAN_eV": -1.58}], "in_r²SCAN": {"bader_charge_without_and_with_the_hole_e": [1.04, 0.24], "species'_gain_of_bader_electrons_with_the_hole": 0.19, "correction_for_the_hole's_images_already_included_eV": 3.0}}, {"line": "C 1s", "atom": "C7", "which_is": "C in C4F5, bonded to 2 F and C", "atoms_like_it_with_itself": 1, "bond_lengths_ang": {"F": [1.31, 1.32], "C": [1.33]}, "height_over_the_clean_face's_outermost_heavy_atom_ang": 1.1, "doubt": "Its energy was slow to settle, probably as electrons drifted into a level that the hole pulls down. So every functional's value may include some or all of that transfer, and a measured line may be split, or lie higher. ", "binding_energy_eV": {"r²SCAN": 293.64, "HSE06": 293.82, "PBEsol": 293.52}, "shifts": [{"from": "free C4F6's C bonded to 2 F and C", "eV": {"r²SCAN": -2.46, "HSE06": -2.45, "PBEsol": -2.44}, "initial-state_part_in_r²SCAN_eV": -0.34, "final-state_part_in_r²SCAN_eV": -2.12}], "in_r²SCAN": {"bader_charge_without_and_with_the_hole_e": [0.93, 0.24], "species'_gain_of_bader_electrons_with_the_hole": 0.35, "correction_for_the_hole's_images_already_included_eV": 2.81}}, {"line": "Si 2p3/2", "atom": "Si8", "which_is": "surface Si bonded to O and 2 Si, and to F of the species", "atoms_like_it_with_itself": 1, "bond_lengths_ang": {"O": [1.64], "Si": [2.33, 2.35], "species F": [1.61]}, "height_over_the_clean_face's_outermost_heavy_atom_ang": -1.5, "binding_energy_eV": {"r²SCAN": 105.56, "HSE06": 105.65, "PBEsol": 105.47}, "shifts": [{"from": "the substrate's own line", "eV": {"r²SCAN": 1.99, "HSE06": 1.97, "PBEsol": 1.76}, "initial-state_part_in_r²SCAN_eV": 1.12, "final-state_part_in_r²SCAN_eV": 0.87}], "in_r²SCAN": {"bader_charge_without_and_with_the_hole_e": [1.55, 0.86], "correction_for_the_hole's_images_already_included_eV": 2.44}}, {"line": "Si 2p3/2", "atom": "Si9", "which_is": "surface Si bonded to H and 2 Si, and to C of the species", "atoms_like_it_with_itself": 1, "bond_lengths_ang": {"H": [1.5], "Si": [2.34, 2.36], "species C": [1.89]}, "height_over_the_clean_face's_outermost_heavy_atom_ang": -1.5, "binding_energy_eV": {"r²SCAN": 104.21, "HSE06": 104.32, "PBEsol": 104.24}, "shifts": [{"from": "the substrate's own line", "eV": {"r²SCAN": 0.64, "HSE06": 0.63, "PBEsol": 0.53}, "initial-state_part_in_r²SCAN_eV": 0.22, "final-state_part_in_r²SCAN_eV": 0.42}], "in_r²SCAN": {"bader_charge_without_and_with_the_hole_e": [1.29, 0.1], "correction_for_the_hole's_images_already_included_eV": 2.5}}], "agreement_of_the_functionals": {"shifts_whose_sign_they_agree_on": 9, "shifts_whose_sign_they_disagree_on": 0, "their_mean_span": "0.09 eV, or 3% of the shifts' mean size"}, "clean_face's_top_atoms'_binding_energies_in_r²SCAN_eV": ["Si bonded to O and 3 Si, 1.5 Å deep: 104.55", "Si bonded to H and 3 Si, 1.5 Å deep: 103.77", "Si bonded to 4 Si, 2.8 Å deep: 103.48"], "structure": {"about": "In Å, with z along the outward normal. The atoms with lines are numbered, and the rest of the species and the slab's nearest atoms follow.", "cell_ang": [[10.872, 0.0, 0.0], [0.0, 10.872, 0.0], [0.0, 0.0, 23.0]], "atoms": ["F1 0.00 0.00 0.00", "C2 1.61 -2.16 1.03", "F3 -0.76 -2.07 1.43", "F4 1.42 -4.47 2.81", "C5 0.43 -2.67 1.69", "C6 0.38 -3.73 2.50", "C7 2.70 -1.93 1.76", "Si8 -1.08 0.86 -0.84", "Si9 1.83 -2.18 -0.85", "F -0.72 -4.17 3.08", "F 3.88 -1.62 1.25", "F 2.80 -2.00 3.07", "H 2.90 -3.21 -1.00", "O -2.03 1.68 0.23", "H -1.63 2.42 0.70", "Si 0.26 2.24 -2.16", "Si 0.13 -3.21 -2.10", "Si -2.50 -0.56 -2.06", "Si 2.87 -0.44 -2.05", "H -3.27 -1.86 1.32", "H 4.93 -4.10 1.11", "H -1.36 -4.57 0.48", "H 4.12 1.08 0.55", "H 2.03 4.16 1.13", "O -3.93 -2.15 0.69", "O 4.34 -4.71 0.66", "Si -1.68 -4.13 -0.91", "Si -3.39 -2.41 -0.86", "Si 1.54 -4.60 -3.40", "Si 4.29 -1.82 -3.37", "O 1.47 3.57 0.62"]}, "run_times": ["the ground state of a slab in VASP, in PBEsol and then r²SCAN, with its answer to a field (94 atoms): 620 s on 16 vCPUs (AMD EPYC).", "the ground state of a slab in VASP, in PBEsol and then r²SCAN and then HSE06 (94 atoms): 588 s on 16 vCPUs (AMD EPYC).", "a core hole of a slab in VASP, in PBEsol and then r²SCAN, 9 runs (94 atoms): 209 to 440 s each on 16 vCPUs (AMD EPYC, Intel Xeon).", "a core hole of a slab in VASP, in PBEsol and then r²SCAN and then HSE06, 9 runs (94 atoms): 335 to 535 s each on 16 vCPUs (AMD EPYC, Intel Xeon)."]}